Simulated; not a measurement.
{"formula": "Rb2BaZn2O4", "space_group": "C2/m", "property": "effective masses", "method": {"name": "r²SCAN without spin–orbit coupling or phonons, as the bare bands' conductivity masses, averaged over each edge's carriers at 300 K", "program": "The DFT code and BoltzTraP2 26.3.1", "known_error": "In our tests against HSE06 with spin–orbit coupling, r²SCAN's mean masses were 8% off for the electrons of 12 semiconductors and 13% off for the holes of nine, which were mostly too light."}, "notes": ["A carrier's mass is the harmonic mean over directions.", "The distance to the next band is the least at one k-point, among the states within 0.1 eV of the edge.", "Coordinates of k are in the reciprocal axes of the conventional cell.", "The remaining notes are on the crystal's structure and ground state.", "The gap of an oxide of Zn, Cd, In or tetravalent Sn in r²SCAN is often half the real one."], "structure": {"cell": {"a": 12.771, "b": 3.766, "c": 9.623, "beta": 132.02}, "sites": [["Rb", "4i", 0.1572, 0, 0.7603], ["Ba", "2a", 0, 0, 0], ["Zn", "4i", 0.357, 0, 0.6286], ["O", "4i", 0.2316, 0, 0.3623], ["O", "4i", 0.4525, 0, 0.1482]], "relaxed_in": "r²SCAN", "starting_structure": "a calculated one from the Alexandria database"}, "values": {"electron_mass_mₑ": 0.4, "electron_masses_by_direction_mₑ": {"at 19° from [101]": 0.31, "along b": 0.47, "at 2° from [10−1]": 0.49}, "electron_density_of_states_mass_mₑ": 0.41, "effective_density_of_conduction_states_at_300_K_per_cm3": 6.5e+18, "conduction_bottom_at": "Γ", "distance_to_the_next_conduction_band_eV": 2.37, "hole_mass_mₑ": 2.7, "hole_masses_by_direction_mₑ": {"along b": 2.1, "at 4° from c": 2.2, "at 4° from the normal to the bc plane": 5.0}, "hole_density_of_states_mass_mₑ": 5.4, "effective_density_of_valence_states_at_300_K_per_cm3": 3.2e+20, "valence_top_at": "zone-boundary point k = (0.5, 0.5, 0)", "distance_to_the_next_valence_band_eV": 0.06}, "ground_state": {"method": "r²SCAN", "program": "dft", "energy_above_hull_meV_per_atom": 41, "magnetic_order": "none"}, "run_times": {"this_property": ["r²SCAN single point with band energies (9 atoms, 48 k-points, bands at 104 k-points): 17 s on 4 vCPUs (Intel Xeon).", "r²SCAN single point with band energies, 4 runs (9 atoms, 48 k-points): from 5 s (bands at 295 k-points) to 15 s (bands at 320 k-points) on 16 vCPUs, summing to 31 s.", "BoltzTraP2, band interpolation and Boltzmann transport (9 atoms, 5 bands, 619 irreducible k-points): 8 s on 4 vCPUs (Intel Xeon).", "Together these used 9.9 vCPU-minutes."]}}